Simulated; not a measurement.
{"formula": "MgZn3Se4", "space_group": "P-43m", "property": "a dopant's or impurity's charge states, levels and formation energy", "of": {"defect": "Ru on Zn's site"}, "series": ["Guests on Zn's site in MgZn3Se4 (P-43m)", "Ru on Zn's site in different crystals"], "results": {"r²SCAN": {"method": {"name": "r²SCAN supercell at one k-point, searched from several starting structures in PBEsol, corrected for its size, and set against HSE06's band edges, with the energies of the states that are stable or nearly so from a larger supercell of 96 atoms", "program": "VASP 6.6.1 for the supercells and the alignment of the band edges, and our DFT code for the host's permittivities, gap in HSE06 and competing phases, with our own scripts for the search, the relaxations and the size correction", "known_error": "As it's run here, against 33 measured levels of 4d and 5d metals on a site (21 in Si or Ge), this method was 0.18 eV off on average, or 14% of the gap (35% at worst), and mostly too high, where guessing mid-gap is 26% off. Any that it didn't find in the gap (5) count as at its edge. That passed our mark. The tests of the method as it's run here weren't blind: the calculation, and our rules for which values count, were refined after results on those cases had been seen, though nothing was fitted to them. Formation energies were checked only for 8 interstitial 3d metals in Si, and were 0.43 eV (16%) from measured ones on average, and mostly too low.", "formation_energies": "They are VASP's, all lowered by 0.03 eV, which is our DFT code's difference from it on single points at a charge of 0, each with its own elements. That is because VASP's PAW files here are lighter."}, "values": {"host_band_gap_in_HSE06_eV": 2.64, "stable_charges": [2, 1, 0, -1], "transition_levels": [{"charges": "+2/+1", "above_valence_band_eV": 0.58, "below_conduction_band_eV": 2.06}, {"charges": "+1/0", "above_valence_band_eV": 1.02, "below_conduction_band_eV": 1.62}, {"charges": "0/-1", "above_valence_band_eV": 2.09, "below_conduction_band_eV": 0.55}], "formation_energy_with_fermi_level_at_valence_band_top_eV": {"+3": 1.31, "+2": 0.73, "+1": 1.31, "0": 2.33, "-1": 4.42, "-2": 7.68}, "formation_energy_with_fermi_level_in_mid_gap_eV": 2.33, "growth_for_these_energies": {"favours_the_defect": "most", "chemical_potentials_from_elements_at_0_K_eV": {"Ru": 0.0, "Zn": -0.92}, "in_equilibrium_with": ["the phases into which the crystal would decompose, in its place", "elemental Ru", "solid RuSe₂ from the Materials Project", "solid ZnSe from the Materials Project"]}, "unpaired_electrons": {"+2": 0, "+1": 1, "0": 4, "-1": 3}, "capture_of_a_carrier": {"charge_before": 2, "captures": "electron", "zero_phonon_line_eV": 2.06, "relaxation_energy_eV": 0.32, "mean_phonon_energy_meV": 22, "huang_rhys_factor": 14.5, "classical_barrier_to_nonradiative_capture_eV": 2.35, "emission_peak_if_radiative_eV": 1.74, "emission_width_at_300_K_eV": 0.31}}, "bader_charges": {"method": "Bader's partition of r²SCAN's density in our DFT code, on VASP's structures and spins, in units of e. They are usually much smaller than formal charges.", "by_the_cell's_charge": {"+2": {"guest": 0.6, "atom_that_it_replaces": 0.84, "nearest_neighbours": [{"element": "Se", "count": 4, "mean_charge": -0.74, "in_the_perfect_crystal": -1.04}]}, "+1": {"guest": 0.57, "atom_that_it_replaces": 0.84, "nearest_neighbours": [{"element": "Se", "count": 4, "mean_charge": -0.85, "in_the_perfect_crystal": -1.04}]}, "0": {"guest": 0.65, "atom_that_it_replaces": 0.84, "nearest_neighbours": [{"element": "Se", "count": 4, "mean_charge": -1.0, "in_the_perfect_crystal": -1.04}]}, "−1": {"guest": 0.35, "atom_that_it_replaces": 0.84, "nearest_neighbours": [{"element": "Se", "count": 4, "mean_charge": -1.04, "in_the_perfect_crystal": -1.04}]}}}, "second_code": {"method": "Our DFT code repeated the stable states in r²SCAN as single points on VASP's structures and spins, with its own PAW files and its own energies of the elements. It then searched each for a lower electronic state, with the spin free and the atoms held. The structures, the band edges, any change in a larger supercell and any hydrogen-like estimate are taken from the first calculation, so those aren't checked.", "levels_above_valence_band": {"(+2/+1)": {"VASP_eV": 0.58, "dft_eV": 0.57, "difference_as_percent_of_the_gap": -0.3}, "(+1/0)": {"VASP_eV": 1.02, "dft_eV": 1.0, "difference_as_percent_of_the_gap": -0.6}, "(0/−1)": {"VASP_eV": 2.09, "dft_eV": 2.08, "difference_as_percent_of_the_gap": -0.5}}, "formation_energy_from_the_elements_in_mid_gap": {"VASP_eV": 3.28, "dft_eV": 3.25, "difference_as_percent": -0.8}, "search_by_charge": {"+2": "It found no state more than 0.05 eV lower.", "+1": "It found no state more than 0.05 eV lower.", "0": "It found no state more than 0.05 eV lower.", "−1": "It found no state more than 0.05 eV lower."}}, "g0w0": {"method": "Our DFT code ran G₀W₀ from r²SCAN, without spin–orbit coupling, on the host's own cell, with a k-mesh of 3×3×3, and on the defect's closed shells, with the supercell's 48 sites and one k-point. A closed shell's quasiparticle gives the level with the atoms held, and our own code corrects that for the cell's size, taking its charge as a point. VASP's energy of the relaxation that follows is added where an electron leaves, and subtracted where one arrives. A level that takes several electrons at once is the mean of its steps. These levels weren't converged in the cell's size or checked against measurements, and a d or f level can depend strongly on the functional from which G₀W₀ starts.", "host's_gap_eV": 3.07, "levels": {"(+2/+1)": {"r²SCAN's_level_as_percent_of_HSE06's_gap": 22, "G₀W₀'s_level_above_its_valence_band_eV": 0.78, "as_percent_of_its_gap": 25, "steps": [{"from_charge": 2, "to_charge": 1, "G₀W₀'s_level_with_the_atoms_held_eV": 1.02, "r²SCAN's_relaxation_energy_eV": 0.32, "change_in_a_larger_supercell_eV": 0.08}]}}}}, "HSE06": {"method": {"name": "HSE06 supercell at one k-point, with the atoms relaxed from where r²SCAN left them after a search in PBEsol, and also from where the other hybrid did, and corrected for its size, with r²SCAN's changes of energy in a larger supercell of 96 atoms", "program": "Our DFT code, after the semilocal runs in VASP 6.6.1, with our own scripts for the search, the relaxations and the size correction", "known_error": "As it's run here, against 33 measured levels of 4d and 5d metals on a site (21 in Si or Ge), this method was 0.12 eV off on average, or 10% of the gap (32% at worst), and mostly too high, where guessing mid-gap is 26% off. Any that it didn't find in the gap (6) count as at its edge. That passed our mark. The tests of the method as it's run here weren't blind: the calculation, and our rules for which values count, were refined after results on those cases had been seen, though nothing was fitted to them."}, "values": {"host_band_gap_eV": 2.64, "stable_charges": [2, 1, 0, -1], "transition_levels": [{"charges": "+2/+1", "above_valence_band_eV": 0.41, "below_conduction_band_eV": 2.23}, {"charges": "+1/0", "above_valence_band_eV": 0.83, "below_conduction_band_eV": 1.81}, {"charges": "0/-1", "above_valence_band_eV": 2.06, "below_conduction_band_eV": 0.58}], "capture_of_a_carrier": {"charge_before": -1, "captures": "hole", "zero_phonon_line_eV": 2.06, "relaxation_energy_eV": 0.2, "mean_phonon_energy_meV": 29, "huang_rhys_factor": 6.9, "classical_barrier_to_nonradiative_capture_eV": 4.27, "emission_peak_if_radiative_eV": 1.86, "emission_width_at_300_K_eV": 0.25}}}, "DD-RSH-CAM": {"method": {"name": "DD-RSH-CAM supercell at one k-point, with the atoms relaxed from where r²SCAN left them after a search in PBEsol, and corrected for its size, with r²SCAN's changes of energy in a larger supercell of 96 atoms", "program": "Our DFT code, after the semilocal runs in VASP 6.6.1, with our own scripts for the search, the relaxations and the size correction", "known_error": "As it's run here, against 31 measured levels of 4d and 5d metals on a site (21 in Si or Ge), this method was 0.17 eV off on average, or 13% of the gap (32% at worst), and mostly too high, where guessing mid-gap is 25% off. Any that it didn't find in the gap (6) count as at its edge. That passed our mark. It gave no value for 2 more. The tests of the method as it's run here weren't blind: the calculation, and our rules for which values count, were refined after results on those cases had been seen, though nothing was fitted to them."}, "values": {"host_band_gap_eV": 3.37, "stable_charges": [2, 1, 0, -1], "transition_levels": [{"charges": "+2/+1", "above_valence_band_eV": 0.33, "below_conduction_band_eV": 3.04}, {"charges": "+1/0", "above_valence_band_eV": 0.9, "below_conduction_band_eV": 2.47}, {"charges": "0/-1", "above_valence_band_eV": 2.54, "below_conduction_band_eV": 0.83}], "capture_of_a_carrier": {"charge_before": 1, "captures": "electron", "zero_phonon_line_eV": 2.47, "relaxation_energy_eV": 0.26, "mean_phonon_energy_meV": 28, "huang_rhys_factor": 9.4, "classical_barrier_to_nonradiative_capture_eV": 4.69, "emission_peak_if_radiative_eV": 2.21, "emission_width_at_300_K_eV": 0.29}}}}, "agreement": "The functionals r²SCAN, HSE06 and DD-RSH-CAM agree that this defect can turn positive (a donor level) or negative (an acceptor level), and that it is stable at a charge of +2, +1, 0 and −1. A level counts here however deep it is, and needn't dope the crystal. Of the levels that can be compared, (+2/+1) differs most: r²SCAN, HSE06 and DD-RSH-CAM put it 22%, 16% and 10% of the way up their gaps, and differ by 12% of the gap. These results aren't independent: the hybrids start from r²SCAN's structures and spins, or from each other's, and try no other charge, and r²SCAN takes HSE06's band edges. At a charge of +1 their spins differ, with a net moment of 1 μB in r²SCAN, 1 μB in HSE06 and 5 μB in DD-RSH-CAM.", "formation_energy_from_the_elements_in_mid_gap": {"about": "The guest comes from its element at 0 K, and any atom that it replaces returns to its own, so no compound limits their chemical potentials. The Fermi level is in the middle of HSE06's gap, and each method has its own lowest charge there. The elements have r²SCAN's structures and magnetic orders in each method, but for weak moments and moves worth under 0.05 eV, and any change that r²SCAN found in a larger supercell is added in each. Unless it's noted otherwise, the r²SCAN and rev-vdW-DF2 values are VASP's, shifted by our DFT code's difference from it on single points in r²SCAN. The HSE06 value comes from the same code and supercells as its levels, with no dispersion forces. The rev-vdW-DF2 value comes from single points in VASP on r²SCAN's structures and spins, at each charge within 0.5 eV of the lowest in r²SCAN. HSE06's and rev-vdW-DF2's formation energies haven't been checked against measurements. The charge in mid-gap is 0 in r²SCAN, 0 in HSE06, +1 in rev-vdW-DF2. HSE06's value rests on elemental Ru, and a hybrid is poorly suited to a metal with partly filled d bands.", "r²SCAN": {"program": "VASP, shifted towards our DFT code", "charge": 0, "energy_eV": 3.25}, "HSE06": {"program": "our DFT code", "charge": 0, "energy_eV": 2.77, "by_charge_with_fermi_level_at_valence_band_top_eV": {"+2": 1.53, "+1": 1.94, "0": 2.77, "−1": 4.83}}, "rev-vdW-DF2": {"program": "VASP, shifted towards our DFT code", "charge": 1, "energy_eV": 3.65}, "agreement": {"on_the_sign": "they agree", "spread_eV": 0.88, "spread_as_percent_of_the_mean_size": 27}}, "explaining_quantities": {"about": "These are for the first supercell, and the charges that came out stable, except those whose energy is only an estimate. Each functional relaxes from the last one's structure, and stops once it's predicted to gain under 8 meV more (16 in r²SCAN, after its first step), so distances may be a few hundredths of an Å off its own minimum, or still the last one's. One k-point can split bonds that should be equal, by as much as 6% for a soft centre in a narrow gap, and so a splitting of that size doesn't show a real distortion. A guest's move off its site may be false too. Orbitals are Kohn–Sham ones at the supercell's one k-point, which misses the band edges, and count from that functional's own valence-band top with no correction for the cell's charge, so they aren't transition levels. The nearest atoms needn't all be bonded.", "host_band_edges_on_r²SCAN's_structure_with_the_mean_potentials_aligned": {"r²SCAN": {"valence_band_top_eV": 0.0, "conduction_band_bottom_eV": 2.12}, "HSE06": {"valence_band_top_eV": -0.35, "conduction_band_bottom_eV": 2.29}}, "host_static_permittivity_in_r²SCAN_principal_values": [8.8, 8.8, 8.8], "r²SCAN": {"moments_and_shares": "within VASP's atomic spheres", "nearest_atoms_of_the_replaced_atom_Å": {"Se": [2.46, 2.46, 2.47, 2.47]}, "by_charge": {"+2": {"nearest_atoms_Å": {"Se": [2.38, 2.38, 2.39, 2.39]}, "guest_off_its_site_Å": 0.02, "largest_move_of_a_host_atom_Å": 0.13, "the_cell's_moment_μB": 0, "highest_filled_orbital": {"eV": -0.24, "percent_on_the_guest": 52}, "lowest_empty_orbital": {"eV": 0.76, "percent_on_the_guest": 60}}, "+1": {"nearest_atoms_Å": {"Se": [2.43, 2.43, 2.45, 2.45]}, "guest_off_its_site_Å": 0.08, "largest_move_of_a_host_atom_Å": 0.14, "the_cell's_moment_μB": 1, "moment_on_the_guest_μB": 0.73, "highest_filled_orbital": {"eV": 0.48, "percent_on_the_guest": 56}, "lowest_empty_orbital": {"eV": 1.11, "percent_on_the_guest": 63}}, "0": {"nearest_atoms_Å": {"Se": [2.56, 2.56, 2.56, 2.56]}, "guest_off_its_site_Å": 0.01, "largest_move_of_a_host_atom_Å": 0.11, "the_cell's_moment_μB": 4, "moment_on_the_guest_μB": 2.93, "highest_filled_orbital": {"eV": 0.75, "percent_on_the_guest": 82}, "lowest_empty_orbital": {"eV": 1.46, "percent_on_the_guest": 87}}, "-1": {"nearest_atoms_Å": {"Se": [2.55, 2.55, 2.55, 2.55]}, "guest_off_its_site_Å": 0.0, "largest_move_of_a_host_atom_Å": 0.09, "the_cell's_moment_μB": 3, "moment_on_the_guest_μB": 2.29, "highest_filled_orbital": {"eV": 1.84, "percent_on_the_guest": 88}, "lowest_empty_orbital": {"eV": 3.17, "percent_on_the_guest": 69}}}}, "HSE06": {"moments_and_shares": "Hirshfeld's and Voronoi's, in our DFT code", "nearest_atoms_of_the_replaced_atom_Å": {"Se": [2.46, 2.46, 2.47, 2.47]}, "by_charge": {"+2": {"nearest_atoms_Å": {"Se": [2.36, 2.36, 2.36, 2.36]}, "guest_off_its_site_Å": 0.02, "largest_move_of_a_host_atom_Å": 0.12, "the_cell's_moment_μB": 0, "highest_filled_orbital": {"eV": -0.43, "percent_on_the_guest": 21}, "lowest_empty_orbital": {"eV": 1.4, "percent_on_the_guest": 46}}, "+1": {"nearest_atoms_Å": {"Se": [2.4, 2.41, 2.42, 2.42]}, "guest_off_its_site_Å": 0.1, "largest_move_of_a_host_atom_Å": 0.14, "the_cell's_moment_μB": 1, "moment_on_the_guest_μB": 0.74, "highest_filled_orbital": {"eV": 0.28, "percent_on_the_guest": 34}, "lowest_empty_orbital": {"eV": 1.77, "percent_on_the_guest": 48}}, "0": {"nearest_atoms_Å": {"Se": [2.53, 2.53, 2.53, 2.53]}, "guest_off_its_site_Å": 0.0, "largest_move_of_a_host_atom_Å": 0.07, "the_cell's_moment_μB": 4, "moment_on_the_guest_μB": 3.0, "highest_filled_orbital": {"eV": 0.28, "percent_on_the_guest": 30}, "lowest_empty_orbital": {"eV": 2.37, "percent_on_the_guest": 75}}, "-1": {"nearest_atoms_Å": {"Se": [2.53, 2.54, 2.54, 2.54]}, "guest_off_its_site_Å": 0.0, "largest_move_of_a_host_atom_Å": 0.08, "the_cell's_moment_μB": 3, "moment_on_the_guest_μB": 2.35, "highest_filled_orbital": {"eV": 1.47, "percent_on_the_guest": 74}, "lowest_empty_orbital": {"eV": 3.96, "percent_on_the_guest": 34}}}}, "DD-RSH-CAM": {"moments_and_shares": "Hirshfeld's and Voronoi's, in our DFT code", "nearest_atoms_of_the_replaced_atom_Å": {"Se": [2.47, 2.47, 2.47, 2.47]}, "by_charge": {"+2": {"nearest_atoms_Å": {"Se": [2.35, 2.35, 2.35, 2.36]}, "guest_off_its_site_Å": 0.02, "largest_move_of_a_host_atom_Å": 0.13, "the_cell's_moment_μB": 0, "highest_filled_orbital": {"eV": -0.51, "percent_on_the_guest": 6}, "lowest_empty_orbital": {"eV": 2.02, "percent_on_the_guest": 46}}, "+1": {"nearest_atoms_Å": {"Se": [2.51, 2.51, 2.52, 2.52]}, "guest_off_its_site_Å": 0.01, "largest_move_of_a_host_atom_Å": 0.1, "the_cell's_moment_μB": 5, "moment_on_the_guest_μB": 3.56, "highest_filled_orbital": {"eV": -0.35, "percent_on_the_guest": 11}, "lowest_empty_orbital": {"eV": 2.25, "percent_on_the_guest": 72}}, "0": {"nearest_atoms_Å": {"Se": [2.55, 2.55, 2.55, 2.55]}, "guest_off_its_site_Å": 0.0, "largest_move_of_a_host_atom_Å": 0.08, "the_cell's_moment_μB": 4, "moment_on_the_guest_μB": 3.18, "highest_filled_orbital": {"eV": 0.09, "percent_on_the_guest": 21}, "lowest_empty_orbital": {"eV": 3.35, "percent_on_the_guest": 74}}, "-1": {"nearest_atoms_Å": {"Se": [2.55, 2.56, 2.56, 2.56]}, "guest_off_its_site_Å": 0.0, "largest_move_of_a_host_atom_Å": 0.09, "the_cell's_moment_μB": 3, "moment_on_the_guest_μB": 2.48, "highest_filled_orbital": {"eV": 1.37, "percent_on_the_guest": 74}, "lowest_empty_orbital": {"eV": 4.83, "percent_on_the_guest": 16}}}}}, "structure": {"host": {"relaxed_in": "r²SCAN", "relaxed_by": "our DFT code", "cell": {"a": 5.738}, "sites": [["Mg", "1a", 0, 0, 0], ["Zn", "3c", 0, 0.5, 0.5], ["Se", "4e", 0.2562, 0.2562, 0.2562]], "starting_structure": "an ordered model of a disordered alloy, made by putting other elements into a structure from the Materials Project or the Crystallography Open Database and relaxing it with the learned potential PET-OMat"}, "defect_in_r²SCAN": {"supercell_vectors_Å": [[-5.738, -5.738, 5.738], [-5.738, 5.738, 5.738], [-5.738, 0.0, -11.475]], "the_16_nearest_atoms_from_the_guest_by_charge_Å": {"+2": [["Se", -1.43, 1.34, -1.35], ["Se", 1.44, 1.34, 1.35], ["Se", 1.44, -1.34, -1.35], ["Se", -1.44, -1.35, 1.35], ["Mg", 0.06, -2.88, 2.88], ["Mg", -0.05, -2.88, -2.88], ["Mg", -0.04, 2.88, 2.9], ["Mg", 0.04, 2.88, -2.91], ["Zn", -2.9, -2.92, -0.11], ["Zn", 2.91, -2.91, 0.1], ["Zn", -2.92, 2.9, 0.07], ["Zn", -2.91, 0.08, 2.92], ["Zn", 2.93, 2.9, -0.07], ["Zn", 2.92, 0.09, -2.92], ["Zn", 2.93, -0.1, 2.92], ["Zn", -2.92, -0.1, -2.94]], "+1": [["Se", 1.48, 1.42, 1.31], ["Se", -1.49, 1.43, -1.29], ["Se", -1.57, -1.23, 1.41], ["Se", 1.57, -1.24, -1.4], ["Mg", -0.03, -2.73, -2.82], ["Mg", 0.03, -2.73, 2.83], ["Zn", -2.92, -2.79, -0.04], ["Zn", 2.93, -2.79, 0.06], ["Mg", 0.0, 2.92, -2.83], ["Mg", 0.0, 2.92, 2.85], ["Zn", -2.92, 0.03, -2.87], ["Zn", 2.92, 0.03, 2.88], ["Zn", 2.93, 2.97, -0.06], ["Zn", 2.97, 0.16, -2.93], ["Zn", -2.93, 2.97, 0.07], ["Zn", -2.97, 0.16, 2.94]], "0": [["Se", 1.56, -1.44, -1.43], ["Se", 1.56, 1.43, 1.43], ["Se", -1.56, 1.43, -1.44], ["Se", -1.55, -1.44, 1.44], ["Mg", -0.01, -2.86, -2.86], ["Mg", 0.01, -2.86, 2.85], ["Mg", 0.01, 2.86, 2.86], ["Mg", -0.01, 2.86, -2.86], ["Zn", -2.91, 0.01, 2.89], ["Zn", 2.9, 0.01, -2.89], ["Zn", -2.91, 2.89, 0.01], ["Zn", 2.91, 2.89, -0.01], ["Zn", -2.91, -2.9, -0.01], ["Zn", -2.91, -0.01, -2.9], ["Zn", 2.91, -0.01, 2.9], ["Zn", 2.91, -2.9, 0.0]], "-1": [["Se", 1.54, -1.44, -1.44], ["Se", -1.54, 1.44, -1.44], ["Se", -1.54, -1.44, 1.44], ["Se", 1.54, 1.44, 1.44], ["Mg", 0.0, -2.85, -2.84], ["Mg", 0.0, -2.85, 2.85], ["Mg", -0.02, 2.86, -2.84], ["Mg", 0.02, 2.86, 2.85], ["Zn", 2.9, -0.02, -2.86], ["Zn", -2.88, 2.87, -0.02], ["Zn", 2.88, 2.87, 0.02], ["Zn", -2.9, 0.03, -2.86], ["Zn", 2.9, 0.03, 2.86], ["Zn", -2.9, -0.03, 2.86], ["Zn", -2.89, -2.88, 0.04], ["Zn", 2.89, -2.88, -0.04]]}}}, "notes": {"on all the methods": ["Charges from +4 to −4 were calculated, in a supercell of 48 atoms whose images lie 9.9 Å apart. There, at one mean-value k-point, away from Γ, VASP relaxed 63 defect structures with PBEsol, and then, with r²SCAN, the best at each charge that the defect held. A relaxation stops, often at its first step in the second functional, once it is predicted to gain under 4 meV more in the first or 8 meV in the second (16 after its first step), and that gain is counted. One that runs out of steps may have up to 50 meV left. The size correction (after Kumagai and Oba) uses a static permittivity of 8.8. Of the structures in PBEsol, 16 began from random distortions, at charges of +2, +1, 0 and −1. Where PBEsol left other forms near the best there, the lowest few were relaxed in r²SCAN too. Last, seven in PBEsol began from the best structure of a nearby charge. That stage found no clearly lower state that is counted.", "An electron that might trap itself beside it wasn't sought.", "Only the nearest neighbours are listed, so longer bonds may be left out.", "Every value leaves out spin–orbit coupling, which in r²SCAN narrows the host's gap by 0.12 eV (6%).", "The host was relaxed with its symmetry kept. On a coarser k-mesh that both codes took, VASP's gap with the supercell's PAW files differs from our DFT code's in HSE06 by −0.017 eV (−0.7%), and in DD-RSH-CAM by −0.040 eV (−1.2%).", "DD-RSH-CAM's share of exact exchange comes from the electronic permittivity in r²SCAN, and wasn't made self-consistent. Fitted to the screening in the random-phase approximation on r²SCAN's bands, its inverse range is 1.21 Å⁻¹.", "The search can still miss a lower structure. In 91 settled defects of a random sample, twelve further random starting structures at each charge that they held lowered the least energy at some Fermi level by over 0.1 eV in 11, in r²SCAN's first supercell. The median of those falls was 0.4 eV (17% of the gap), and the largest 1.9 eV. Counting unstable charges too, 27 of 424 states fell by over 0.1 eV. This record's values include no such further random structures.", "To scale any error here, 0.1 eV is 3.8% of this crystal's gap in HSE06. The tests and other runs of ours that the methods' notes cite mostly used earlier builds of the programs."], "on r²SCAN": ["Aligned by the mean electrostatic potential, HSE06's valence-band top lies 0.35 eV below r²SCAN's, and its conduction-band bottom 0.17 eV above r²SCAN's, whose gap is 2.12 eV with the supercell's settings. Unless it is said below, a deep level stays put while those edges move, so its depth changes by that edge's shift.", "With r²SCAN, VASP also relaxed the states that are stable or nearly so in a larger supercell, of 96 atoms whose images lie 14.1 Å apart, and corrected them likewise. That changed their energies by −0.13 eV at +2, −0.05 eV at +1, −0.03 eV at 0 and −0.03 eV at −1. The results include those changes, while the structures and the relaxation that follows a capture are the first cell's. Any other charge takes the change of the nearest one that was repeated. Counting from the valence-band top, the first cell alone gave (+2/+1) at 0.49 eV; (+1/0) at 0.99 eV; (0/−1) at 2.10 eV.", "At a charge of 0, with four unpaired electrons and 86% of the atoms' spin on one Ru, it has 4 Se at 2.56 Å, where Zn had 4 Se at 2.46 Å. At a charge of −1, with three unpaired electrons and 91% of the atoms' spin on one Ru, it has 4 Se at 2.55 Å, where Zn had 4 Se at 2.46 Å. At a charge of +1, with one unpaired electron and 86% of the atoms' spin on one Ru, it has 4 Se at 2.44 Å, where Zn had 4 Se at 2.46 Å. At a charge of +2, it has 4 Se at 2.38 Å, where Zn had 4 Se at 2.46 Å.", "These energies put the crystal 14 meV per atom above its competing phases of other formulas, which is within the functional's error, so it is taken as level with them, which narrows the chemical potentials' range or fixes them.", "At a charge of +2 the defect can capture an electron from the conduction-band bottom, which frees 2.06 eV. The atoms then move, by 3.1 amu^½ Å in mass-weighted distance, and give 0.32 eV to phonons, so the emission peaks at 1.74 eV. Of that relaxation, 0.10 eV is the correction for the cell's size, mostly for the ions' polarisation beyond it. The motion and its forces are only those within the cell. By the forces that set off that motion, the phonons' mean energy is 22 meV, and so the Huang–Rhys factor is 14. That makes the band 0.20 eV wide at half its height in the cold, and 0.31 eV at 300 K. The two states' parabolas cross 2.3 eV up, which is the classical barrier to capture without light. Any error in HSE06's gap passes into these energies. Stiff modes rule the phonons' mean energy, so the Huang–Rhys factor is a lower bound. This isn't the light of a transition within Ru's own d or f shells, which wasn't calculated. In our tests of an earlier version of this method in GaN, emission peaks were 0.15 to 0.9 eV too low, or 4 to 26% of its gap.", "Where Ru has a partly filled d or f shell, its levels are less sure, since r²SCAN misplaces such a shell.", "With the Fermi level at the valence-band top, the formation energy is 2.21 eV at a charge of +4, 11.45 eV at −3 and 15.61 eV at −4. By these runs those charges are never stable, and in a larger cell the defect may not keep them.", "The size correction reaches 1.9 eV in the first supercell, so the energy at a charge of +3 is less sure. HSE06 often makes so wide a gap too narrow, by a few tenths of an eV or, in the widest, by over 2 eV, so levels may lie further from one edge or both than is given, and one just inside the true gap may be missed. The edges' error also passes into the formation energies of charged states, and of those with a shallow or localised carrier.", "The chemical potentials rest on energies at 0 K in r²SCAN, by our DFT code, of the elements, the host and any competing phases, each relaxed within its symmetry and searched for lower magnetic states in small cells. Those phases were picked from lists of known and predicted crystals by earlier calculations and learned potentials' estimates, so one may have been missed. Unmeasured cells that seem to be only the host with a little of the guest weren't counted."], "on HSE06": ["Our DFT code then relaxed the perfect cell and 13 of the defect's structures in HSE06, on the same lattice. The perfect cell's atoms hardly moved. The valence-band top and the gap of 2.64 eV are HSE06's by our DFT code for the crystal's own cell, whose atoms were relaxed likewise, but on a k-mesh and with its symmetry kept. That hardly changed the gap.", "At each structure's end our DFT code searched for a lower electronic state, with the net spin free. The atoms were held in that search, so it can miss a state that is lower only once they have moved. For the states that count it found none more than 0.03 eV lower.", "At a charge of +1 the defect was also relaxed from the structure and spin that it has in DD-RSH-CAM, which gave no clearly lower state that it holds tightly.", "With r²SCAN, VASP also relaxed the states that are stable or nearly so in a larger supercell, of 96 atoms whose images lie 14.1 Å apart, and corrected them likewise. That changed their energies by −0.13 eV at +2, −0.05 eV at +1, −0.03 eV at 0 and −0.03 eV at −1. HSE06 wasn't run in that cell, and its energies at those charges are given the same changes. Any other charge takes the change of the nearest one that was repeated.", "As the Fermi level rises through the gap, the defect's charge goes from +2 to +1, then 0, then −1. (+2/+1) lies 0.41 eV above the valence-band top and 2.23 eV below the conduction-band bottom. (+1/0) lies 0.83 eV above the valence-band top and 1.81 eV below the conduction-band bottom. (0/−1) lies 2.06 eV above the valence-band top and 0.58 eV below the conduction-band bottom.", "Counting from the valence-band top, the study from r²SCAN's energies, in the same gap, has (+2/+1) at 0.58 eV; (+1/0) at 1.02 eV; (0/−1) at 2.09 eV.", "At a charge of 0, with four unpaired electrons and 75% of the atoms' spin on one Ru, it has 4 Se at 2.53 Å, where Zn had 4 Se at 2.46 Å. At a charge of +1, with one unpaired electron and 74% of the atoms' spin on one Ru, it has 4 Se at 2.41 Å, where Zn had 4 Se at 2.46 Å. At a charge of −1, with three unpaired electrons and 78% of the atoms' spin on one Ru, it has 4 Se at 2.54 Å, where Zn had 4 Se at 2.46 Å. At a charge of +2, it has 4 Se at 2.36 Å, where Zn had 4 Se at 2.46 Å.", "The defect's own relaxation in HSE06 gained 0.07 eV at +4, 0.04 eV at +3, 0.02 eV at +2, 0.02 eV at +1, 0.01 eV at 0, 0.01 eV at −1, 0.01 eV at −2, 0.02 eV at −3 and 0.03 eV at −4.", "At a charge of −1 the defect can capture a hole from the valence-band top, which frees 2.06 eV. The atoms then move, by 1.2 amu^½ Å in mass-weighted distance, and give 0.20 eV to phonons, so the emission peaks at 1.86 eV. Of that relaxation, 0.12 eV is the correction for the cell's size, mostly for the ions' polarisation beyond it. The motion and its forces are only those within the cell. By the forces that set off that motion, the phonons' mean energy is 29 meV, and so the Huang–Rhys factor is 6.9. That makes the band 0.18 eV wide at half its height in the cold, and 0.25 eV at 300 K. The two states' parabolas cross 4.3 eV up, which is the classical barrier to capture without light. Any error in HSE06's gap passes into these energies. Stiff modes rule the phonons' mean energy, so the Huang–Rhys factor is a lower bound. This isn't the light of a transition within Ru's own d or f shells, which wasn't calculated. This hybrid's light, as it's calculated here, wasn't checked against measurement.", "Where Ru has a partly filled d or f shell, its levels are less sure, since its starting structures and spins come from semilocal functionals, and a hybrid too can misplace such a shell.", "HSE06 often makes so wide a gap too narrow, by a few tenths of an eV or, in the widest, by over 2 eV, so levels may lie further from one edge or both than is given, and one just inside the true gap may be missed."], "on DD-RSH-CAM": ["Our DFT code then relaxed the perfect cell and 13 of the defect's structures in DD-RSH-CAM, on the same lattice. The perfect cell's atoms moved by up to 0.02 Å, which gained 0.03 eV, and the defect's structures were given the same moves beforehand. The valence-band top and the gap of 3.37 eV are DD-RSH-CAM's by our DFT code for the crystal's own cell, whose atoms were relaxed likewise, but on a k-mesh and with its symmetry kept. That widened the gap by 0.01 eV. DD-RSH-CAM's share of exact exchange falls from 100% at short range to 17% at long range, which is the inverse of the crystal's electronic permittivity, and is half way between at 0.4 Å.", "At each structure's end our DFT code searched for a lower electronic state, with the net spin free. The atoms were held in that search, so it can miss a state that is lower only once they have moved. At a charge of +1 the state that counts is that search's, with five unpaired electrons, and lies 0.32 eV below the state with three unpaired electrons from which the search began, which is part of its gain on relaxing.", "With r²SCAN, VASP also relaxed the states that are stable or nearly so in a larger supercell, of 96 atoms whose images lie 14.1 Å apart, and corrected them likewise. That changed their energies by −0.13 eV at +2, −0.05 eV at +1, −0.03 eV at 0 and −0.03 eV at −1. DD-RSH-CAM wasn't run in that cell, and its energies at those charges are given the same changes. Any other charge takes the change of the nearest one that was repeated.", "As the Fermi level rises through the gap, the defect's charge goes from +2 to +1, then 0, then −1. (+2/+1) lies 0.33 eV above the valence-band top and 3.04 eV below the conduction-band bottom. (+1/0) lies 0.90 eV above the valence-band top and 2.47 eV below the conduction-band bottom. (0/−1) lies 2.54 eV above the valence-band top and 0.83 eV below the conduction-band bottom.", "Counting from the valence-band top, the study from r²SCAN's energies, in HSE06's gap of 2.6 eV, has (+2/+1) at 0.58 eV; (+1/0) at 1.02 eV; (0/−1) at 2.09 eV. That puts (+2/+1) 2.06 eV, (+1/0) 1.62 eV and (0/−1) 0.55 eV below HSE06's conduction-band bottom.", "At a charge of 0, with four unpaired electrons and 79% of the atoms' spin on one Ru, it has 4 Se at 2.55 Å, where Zn had 4 Se at 2.47 Å. At a charge of +1, with five unpaired electrons and 71% of the atoms' spin on one Ru, it has 4 Se at 2.52 Å, where Zn had 4 Se at 2.47 Å. At a charge of −1, with three unpaired electrons and 83% of the atoms' spin on one Ru, it has 4 Se at 2.56 Å, where Zn had 4 Se at 2.47 Å. At a charge of +2, it has 4 Se at 2.35 Å, where Zn had 4 Se at 2.47 Å.", "The defect's own relaxation in DD-RSH-CAM gained 0.12 eV at +4, 0.08 eV at +3, 0.05 eV at +2, 0.33 eV at +1, 0.01 eV at 0, 0.01 eV at −1, 0.02 eV at −2, 0.06 eV at −3 and 0.06 eV at −4.", "At a charge of +1 the defect can capture an electron from the conduction-band bottom, which frees 2.47 eV. The atoms then move, by 1.7 amu^½ Å in mass-weighted distance, and give 0.26 eV to phonons, so the emission peaks at 2.21 eV. Of that relaxation, 0.12 eV is the correction for the cell's size, mostly for the ions' polarisation beyond it. The motion and its forces are only those within the cell. By the forces that set off that motion, the phonons' mean energy is 28 meV, and so the Huang–Rhys factor is 9.4. That makes the band 0.20 eV wide at half its height in the cold, and 0.29 eV at 300 K. The two states' parabolas cross 4.7 eV up, which is the classical barrier to capture without light. Any error in DD-RSH-CAM's gap passes into these energies. Stiff modes rule the phonons' mean energy, so the Huang–Rhys factor is a lower bound. This isn't the light of a transition within Ru's own d or f shells, which wasn't calculated. This hybrid's light, as it's calculated here, wasn't checked against measurement.", "Where Ru has a partly filled d or f shell, its levels are less sure, since its starting structures and spins come from semilocal functionals, and a hybrid too can misplace such a shell."]}, "run_times": ["HSE06 single point, with a search for lower states, in our DFT code, 2 runs (48 atoms): 448 to 452 s each on 8 vCPUs (AMD EPYC, Intel Xeon).", "HSE06 relaxation, with a search for lower states, in our DFT code, 14 runs (48 atoms): 89 to 2,656 s each on 8 vCPUs (AMD EPYC, Intel Xeon).", "HSE06 band edges of the host in our DFT code, 2 runs (8 atoms): 18 to 49 s each on 16 vCPUs (Intel Xeon).", "HSE06 relaxation of the host's own cell in our DFT code (8 atoms): 14 s on 8 vCPUs (AMD EPYC).", "DD-RSH-CAM single point, with a search for lower states, in our DFT code, 2 runs (48 atoms): 459 to 600 s each on 8 vCPUs (AMD EPYC, Intel Xeon).", "DD-RSH-CAM relaxation, with a search for lower states, in our DFT code, 14 runs (48 atoms): 520 to 5,972 s each on 8 vCPUs (AMD EPYC, Intel Xeon).", "DD-RSH-CAM band edges of the host in our DFT code, 2 runs (8 atoms): 22 to 24 s each on 16 vCPUs (Intel Xeon).", "DD-RSH-CAM relaxation of the host's own cell in our DFT code (8 atoms): 32 s on 8 vCPUs (Intel Xeon).", "HSE06 single point of a reference in our DFT code, 2 runs (2 atoms): 20 to 35 s each on 8 vCPUs (AMD EPYC).", "r²SCAN single point, with a search for lower states, in our DFT code, 5 runs (48 atoms): 40 to 207 s each on 8 vCPUs (AMD EPYC, Intel Xeon).", "r²SCAN single point of a reference in our DFT code, 2 runs (2 atoms): 4 to 6 s each on 8 vCPUs (AMD EPYC).", "G₀W₀ of the host in our DFT code (8 atoms): 21 s on 16 vCPUs (Intel Xeon).", "G₀W₀ of a doped supercell in our DFT code (48 atoms): 43 s on 16 vCPUs (AMD EPYC)."]}